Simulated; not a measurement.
{"formula": "V4AuGeN2", "space_group": "P-6m2", "property": "optical response and colour of a metal", "method": {"name": "r²SCAN", "program": "dft", "known_error": "In our tests on 21 metals, its reflectance near 633 nm missed the measured one by 4 percentage points in the median, but by 19 to 28 in copper, TiN and AuAl₂, and in an earlier test by 38 in VN."}, "notes": ["The spectrum is that of independent particles, without local fields or spin–orbit coupling. The free electrons' damping isn't calculated, but taken as 0.1 eV. The transitions between bands are smeared by 0.1 eV, and their lifetimes, which would smooth peaks and dips, are left out.", "A reflectance is a flat surface's at normal incidence, and the colour is that of its mirror reflection in daylight. They and ε are means over polarisations. The film is free-standing and has that mean ε, and the sunlight is AM1.5G. The sphere is far smaller than the wavelength, and a value for a range is a mean over photon energy.", "These are the figures of the magnetic order that is given, and can change much with that order. The plasma energy and colour can be far off if the moments are false.", "The lowest plasmon is taken as the first energy at which ε₁ rises through zero with an ε₂ under 2, or under 5 if that zero is sharp. The strongest peak of energy loss can lie far higher. Over 8 eV ε₁ often grazes zero, so the plasmon can be many eV wide, and another zero could have counted. Its energy hasn't been tested against measurement.", "The remaining notes are on the crystal's structure and ground state.", "r²SCAN can give a metal moments that are too large, or that the real one lacks, and can choose the wrong order."], "values": {"unscreened_plasma_energy_of_free_electrons_eV": 2.82, "least_unscreened_plasma_energy_over_polarisations_eV": 1.86, "polarisation_of_plasmon_and_onset": "across c", "lowest_plasmon_eV": 15.18, "interband_onset_eV": null, "reflectance_percent": {"450 nm": 50, "550 nm": 59, "633 nm": 60, "650 nm": 60}, "permittivity_at_633_nm": {"ε1": -3.8, "ε2": 25}, "interband_ε2": {"0.5 eV": 73, "0.75 eV": 58, "1 eV": 50, "1.25 eV": 49, "1.5 eV": 35, "2 eV": 24, "3 eV": 13, "5 eV": 9.2}, "plasmonic_quality_−ε1/ε2_at_633_nm": 0.15, "colour_CIELAB": {"L*": 81, "a*": 0, "b*": 8, "C*": 8}, "sunlight_absorbed_by_an_opaque_piece_percent": 39, "daylight_through_a_10_nm_film_percent": 22, "width_of_hyperbolic_range_eV": 0.0, "absorption_of_a_small_sphere_in_water_um2_per_um3": {"400 to 700 nm": 16, "700 to 1350 nm": 3.7}, "mean_interband_ε2_from_800_to_2500_nm": 51}, "structure": {"cell": {"a": 2.981, "c": 12.611}, "sites": [["V", "2g", 0, 0, 0.3399], ["V", "2h", "1/3", "2/3", 0.1761], ["Au", "1a", 0, 0, 0], ["Ge", "1d", "1/3", "2/3", 0.5], ["N", "2i", "2/3", "1/3", 0.2567]], "relaxed_in": "r²SCAN", "starting_structure": "a calculated one from the Open Quantum Materials Database"}, "ground_state": {"method": "r²SCAN", "program": "dft", "energy_above_hull_meV_per_atom": 77, "magnetic_order": "ferrimagnetic"}, "notes_on_the_results": {"notes": ["The free electrons' plasma energy is 2.82 eV (3.2 across c and 1.9 along c). The plasmon is given for light polarised across c, where the crystal conducts best. That polarisation's ε₁ first rises through zero at 0.59 eV, but with an ε₂ of 62 that is too damped to count as a plasmon. The lowest zero that is sharp, or has little loss, is the plasmon at 15.18 eV.", "For light polarised across c, the ε₂ of the transitions between bands is already over 1 at 0.3 eV, the lowest energy that is looked at, so no onset is given. A clear window, in which it stays under 1 just above the plasmon, is looked for only where the plasmon lies under 5 eV.", "At 633 nm, depending on the polarisation, it reflects 61% across c and 57% along c, a contrast of 4 points.", "The absorption of a small sphere of it in water has no strong, clear peak between 0.5 and 5 eV, but rises to 51 μm² per μm³ by 5 eV. The sphere's plasmon needs ε₁ near −3.5 and a small ε₂.", "From 4.05 eV to 5.75 eV, ε₁ is negative for one polarisation and positive for another, and that is the widest of several such stretches. But to count as hyperbolic it has to be larger in size than ε₂ in both, and no such range is 0.05 eV wide. Within that stretch it comes nearest at 4.96 eV, where ε is −2.5 + 9.6i across c and 2.4 + 8.8i along c."]}, "run_times": {"this_property": ["r²SCAN single point with independent-particle optics (8 atoms, 1,156 k-points, 101 bands, k·p interpolation between the k-points, spin-polarised): 2.9 min on 4 vCPUs (AMD EPYC)."]}}